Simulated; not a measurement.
{"formula": "Ca2Pd2Pt4P", "space_group": "I4/mmm", "property": "optical response and colour of a metal", "method": {"name": "r²SCAN", "program": "dft", "known_error": "In our tests on 21 metals, its reflectance near 633 nm missed the measured one by 4 percentage points in the median, but by 19 to 28 in copper, TiN and AuAl₂, and in an earlier test by 38 in VN."}, "notes": ["The spectrum is that of independent particles, without local fields or spin–orbit coupling. The free electrons' damping isn't calculated, but taken as 0.1 eV. The transitions between bands are smeared by 0.1 eV, and their lifetimes, which would smooth peaks and dips, are left out.", "A reflectance is a flat surface's at normal incidence, and the colour is that of its mirror reflection in daylight. They and ε are means over polarisations. The film is free-standing and has that mean ε, and the sunlight is AM1.5G. The sphere is far smaller than the wavelength, and a value for a range is a mean over photon energy.", "The lowest plasmon is taken as the first energy at which ε₁ rises through zero with an ε₂ under 2, or under 5 if that zero is sharp. The strongest peak of energy loss can lie far higher. Over 8 eV ε₁ often grazes zero, so the plasmon can be many eV wide, and another zero could have counted. Its energy hasn't been tested against measurement."], "structure": {"cell": {"a": 5.994, "c": 8.697}, "sites": [["Ca", "4d", 0, 0.5, 0.25], ["Pd", "4e", 0, 0, 0.2659], ["Pt", "8h", 0.2673, 0.2673, 0], ["P", "2a", 0, 0, 0]], "relaxed_in": "r²SCAN", "starting_structure": "a calculated one from the Alexandria database"}, "values": {"unscreened_plasma_energy_of_free_electrons_eV": 3.11, "least_unscreened_plasma_energy_over_polarisations_eV": 2.99, "polarisation_of_plasmon_and_onset": "none, as they are those of the mean ε", "lowest_plasmon_eV": 11.29, "interband_onset_eV": null, "reflectance_percent": {"450 nm": 51, "550 nm": 48, "633 nm": 51, "650 nm": 51}, "permittivity_at_633_nm": {"ε1": 0.22, "ε2": 17}, "interband_ε2": {"0.5 eV": 67, "0.75 eV": 66, "1 eV": 39, "1.25 eV": 28, "1.5 eV": 20, "2 eV": 17, "3 eV": 11, "5 eV": 6.4}, "colour_CIELAB": {"L*": 76, "a*": 2, "b*": -2, "C*": 2}, "sunlight_absorbed_by_an_opaque_piece_percent": 43, "daylight_through_a_10_nm_film_percent": 27, "width_of_hyperbolic_range_eV": 0.0, "absorption_of_a_small_sphere_in_water_um2_per_um3": {"400 to 700 nm": 18, "700 to 1350 nm": 6.1}, "mean_interband_ε2_from_800_to_2500_nm": 44}, "ground_state": {"method": "r²SCAN", "program": "dft", "energy_above_hull_meV_per_atom": 40, "magnetic_order": "none"}, "notes_on_the_results": {"notes": ["The free electrons' plasma energy is 3.11 eV (3.2 across c and 3.0 along c). The mean ε₁ first rises through zero at 0.38 eV, but with an ε₂ of 76 that is too damped to count as a plasmon. The lowest zero that is sharp, or has little loss, is the plasmon at 11.29 eV.", "Up to 8 eV, the mean ε₂ of the transitions between bands has local peaks of 76 at 0.6 eV and 5.7 at 7.4 eV. It is already over 1 at 0.3 eV, the lowest energy that is looked at, so no onset is given. A clear window, in which it stays under 1 just above the plasmon, is looked for only where the plasmon lies under 5 eV.", "At 633 nm, by axis, ε is 0.40 + 18i across c and −0.13 + 15i along c. Depending on the polarisation, it reflects 52% across c and 49% along c, a contrast of 2 points by the unrounded values.", "The absorption of a small sphere of it in water has no strong, clear peak between 0.5 and 5 eV, but rises to 66 μm² per μm³ by 5 eV. The sphere's plasmon needs ε₁ near −3.5 and a small ε₂.", "From 2.38 eV to 5.72 eV, ε₁ is negative for one polarisation and positive for another, and that is the widest of several such stretches. But to count as hyperbolic it has to be larger in size than ε₂ in both, and no such range is 0.05 eV wide. Within that stretch it comes nearest at 2.54 eV, where ε is −4.1 + 18i across c and 2.8 + 12i along c."]}, "run_times": {"this_property": ["r²SCAN single point with independent-particle optics (9 atoms, 400 k-points, 200-point k-mesh for the optics, 155 bands, k·p interpolation between the k-points): 1.8 min on 4 vCPUs (AMD EPYC)."]}}